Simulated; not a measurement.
{"formula": "La4Ru2Ag", "space_group": "Cc", "property": "plasma frequency and Fermi velocity", "method": {"name": "r²SCAN", "program": "The DFT code and BoltzTraP2 26.3.1", "known_error": "In our tests on 28 metals, its plasma frequencies missed the measured ones by 13% in the median and were mostly too high, most of all in the magnets Fe and FeSn, at 1.7 and 2.6 times the measured."}, "notes": ["BoltzTraP2 interpolated the bands from 446 irreducible k-points. The sums over the Fermi surface are at 300 K, without spin–orbit coupling. The plasma frequency is Drude's, unscreened. All electrons are taken to have one mean free path λ, which isn't calculated. Correlations that make electrons heavier are left out."], "values": {"plasma_frequency_eV": 1.66, "rms_fermi_velocity_1e5_m_per_s": 2.24, "resistivity_times_mean_free_path_1e-16_ohm_m2": 42.4, "lowest_plasma_frequency_eV": 1.39, "highest_plasma_frequency_eV": 1.94, "resistivity_times_mean_free_path_along_best_axis_1e-16_ohm_m2": 33.8, "resistivity_times_mean_free_path_along_worst_axis_1e-16_ohm_m2": 58.1}, "structure": {"cell": {"a": 9.084, "b": 14.886, "c": 7.163, "beta": 127.26}, "sites": [["La", "4a", 0, 0.0302, 0], ["La", "4a", -0.0107, 0.4304, 0.3383], ["La", "4a", 0.0932, 0.2136, 0.6418], ["La", "4a", 0.2712, 0.2376, 0.2961], ["Ru", "4a", 0.3044, 0.099, -0.0162], ["Ru", "4a", 0.406, 0.3342, 0.668], ["Ag", "4a", 0.1757, 0.3869, 0.9238]], "relaxed_in": "r²SCAN", "starting_structure": "a calculated one from the Alexandria database"}, "ground_state": {"method": "r²SCAN", "program": "dft", "energy_above_hull_meV_per_atom": 33, "magnetic_order": "none"}, "notes_on_the_results": {"notes": ["The plasma frequency is 1.94 eV at 2° from the normal to the ab plane, 1.61 at 2° from a and 1.39 along b, with a root mean square of 1.66. On their own k-mesh, these sums have 0.58 states per eV and atom at the Fermi level.", "The resistivity times λ is 33.8 × 10⁻¹⁶ Ω m² at 4° from the normal to the ab plane, 41.9 at 4° from a and 58.1 along b, with a harmonic mean of 42.4."]}, "run_times": {"this_property": ["r²SCAN single point with band energies, 5 runs (14 atoms, 150 k-points): from 58 s (bands at 173 k-points) to 97 s (bands at 320 k-points) on 16 vCPUs, summing to 6.6 min.", "BoltzTraP2, band interpolation and Boltzmann transport, 3 runs (14 atoms, 7 bands): from 2 s (63 irreducible k-points) to 3 s (446 irreducible k-points) on 4 vCPUs (Intel Xeon), summing to 8 s.", "Together these used 1.8 vCPU-hours."]}}